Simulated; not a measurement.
{"formula": "ScZn3P3", "space_group": "P6_3/mmc", "property": "electronic permittivity and Born charges", "method": {"name": "HSE06 perturbation theory, with the ions held, on the structure from r²SCAN", "program": "dft", "known_error": "In our tests of HSE06 on 19 crystals without moments, the electronic permittivity was typically 2% from the measured one, and at worst 35% too low."}, "notes": ["The indices and the reflectance, at normal incidence, hold well below the gap and above the vibrations, and the polarisability is by Clausius and Mossotti's relation. A single permittivity is a mean over directions, and the single index and the reflectance follow from the mean electronic permittivity. The principal indices are listed lowest first, and the birefringence is their spread.", "Tensors have x along a and y in the plane of a and b, and a Born tensor is that of the atom at its site's listed position, with a row for each direction of the field. An element's sites are numbered in the structure's order.", "The structure's stability wasn't tested in HSE06."], "caution": "Some of these results are doubtful; see the notes after them.", "structure": {"cell": {"a": 3.906, "c": 19.37}, "sites": [["Sc", "2a", 0, 0, 0], ["Zn", "2c", "1/3", "2/3", 0.25], ["Zn", "4f", "1/3", "2/3", 0.6263], ["P", "2d", "1/3", "2/3", 0.75], ["P", "4f", "1/3", "2/3", 0.079]], "relaxed_in": "r²SCAN", "starting_structure": "a guess, made by putting other elements into another crystal's structure, and relaxing or resizing it with learned potentials"}, "values": {"electronic_permittivity": 11.9, "refractive_index": 3.44, "principal_refractive_indices": [3.44, 3.44, 3.45], "birefringence": 0.01, "reflectance_below_the_gap": 0.302, "electronic_polarisability_Å3_per_formula_unit": 23.9, "electronic_permittivity_tensor": [[11.8, 0, 0], [0, 11.8, 0], [0, 0, 11.9]], "born_charges_e": [{"site": "Sc", "mean": 4.08, "tensor": [[4.6, 0, 0], [0, 4.6, 0], [0, 0, 3.04]]}, {"site": "Zn1", "mean": 1.64, "tensor": [[1.71, 0, 0], [0, 1.71, 0], [0, 0, 1.48]]}, {"site": "Zn2", "mean": 2.23, "tensor": [[1.94, 0, 0], [0, 1.94, 0], [0, 0, 2.82]]}, {"site": "P1", "mean": -2.64, "tensor": [[-1.91, 0, 0], [0, -1.91, 0], [0, 0, -4.1]]}, {"site": "P2", "mean": -3.77, "tensor": [[-4.14, 0, 0], [0, -4.14, 0], [0, 0, -3.03]]}]}, "ground_state": {"method": "r²SCAN", "program": "dft", "energy_above_hull_meV_per_atom": 16, "magnetic_order": "none"}, "notes_on_the_results": {"notes": ["The DFT code puts the error of ε∞ from its k-points at 0.18, or 1.5% of its mean, which is within the 5% that we allow.", "Where the gap without exact exchange is narrow or closed, as it is here, HSE06's electronic permittivity can be far off.", "The remaining notes are on the crystal's structure and ground state.", "In r²SCAN, a gap as narrow as this crystal's is often half the real one, or less."]}, "run_times": {"this_property": ["HSE06 single point (14 atoms, 72 k-points): 28 s on 16 vCPUs (AMD EPYC).", "HSE06 DFPT permittivity and Born charges with their ground state (14 atoms, 72 k-points, 1,024-point k-mesh for the field's response in a reduced basis, 9-point k-mesh for the exact exchange in that response): 18 min on 32 vCPUs (AMD EPYC).", "Together these used 10 vCPU-hours."]}}